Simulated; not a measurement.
{"formula": "Mn3Ti3Te2O16", "space_group": "Cm", "property": "magnetic ground state among collinear orders", "method": {"name": "r²SCAN+U (U = 1.7 eV on Mn and 1.4 eV on Ti)", "program": "dft", "known_error": "On oxides and halides with a U in our tests, it told rightly whether a magnet has a net moment or is an antiferromagnet in 158 of 184, missed measured ordered moments by 0.3 μB on average, and gave an order to 10 of 11 that really have none. Its competing phases and elements may have used any of our builds. Put on one zero, their energies agreed within 0.13 meV per atom in nine of ten, but about one magnetic run in fifty ended in another state."}, "notes": ["The moments are spins alone, and a site's is that within a sphere whose radius is about 0.4 of its atom's shortest bond.", "A label such as Mn1 counts that element's sites, in the structure's order.", "The values with spin–orbit coupling rest on a further run, with no atom moved and the spins started along c. All the others leave it out.", "In our tests on oxides, the gap in r²SCAN with a U missed measured ones by 0.5 eV on average, and was about as often too wide as too narrow."], "caution": "Some of these results are doubtful; see the notes after them.", "structure": {"cell": {"a": 10.708, "b": 5.922, "c": 9.16, "beta": 92.87}, "sites": [["Mn", "2a", 0, 0, 0], ["Mn", "4b", 0.0776, 0.2544, 0.4951], ["Ti", "2a", 0.3291, 0, 0.5078], ["Ti", "4b", 0.2554, 0.2511, -0.0019], ["Te", "2a", 0.5016, 0, 0.7784], ["Te", "2a", 0.835, 0, 0.2799], ["O", "2a", -0.0052, 0, 0.3863], ["O", "2a", 0.1651, 0, 0.5818], ["O", "2a", 0.1813, 0, 0.0856], ["O", "2a", 0.3525, 0, 0.9006], ["O", "2a", 0.4906, 0, 0.4034], ["O", "2a", 0.6328, 0, 0.6325], ["O", "2a", 0.6935, 0, 0.1349], ["O", "2a", 0.8156, 0, 0.8937], ["O", "4b", 0.0848, 0.2693, 0.8887], ["O", "4b", 0.2649, 0.2675, 0.3955], ["O", "4b", 0.3941, 0.2787, 0.1442], ["O", "4b", 0.4166, 0.2104, 0.646]], "relaxed_in": "r²SCAN+U (U = 1.7 eV on Mn and 1.4 eV on Ti)", "starting_structure": "a calculated one from the Materials Project"}, "values": {"magnetic_order": "ferrimagnetic", "kind_of_order_is_decided_in_this_method": false, "net_moment_μB_per_formula_unit": 5.0, "magnetisation_T": 0.2, "site_moments_μB": {"Mn1": 4.1, "Mn2": [3.34, -3.34], "O9": 0.03, "O10": [0.03, -0.03], "O12": [0.04, -0.04]}, "with_spin_orbit": {"sizes_of_spin_moments_μB": {"Mn": {"from": 3.32, "to": 4.1}}, "net_spin_moment_μB_per_formula_unit": 5.0}, "without_it_on_the_same_k_points": {"sizes_of_spin_moments_μB": {"Mn": {"from": 3.32, "to": 4.1}}, "net_spin_moment_μB_per_formula_unit": 5.0}, "list_of_orders": [{"order": "the ground state's order (spins opposed in all of the Mn2–Mn2 pairs at 2.92 Å, all at 3.01 Å, half of the Mn1–Mn2 pairs at 4.81 Å and all of the Mn2–Mn2 pairs at 5.35 Å)", "energy_meV_per_magnetic_atom": -12.8}, {"order": "spins opposed in all of the Mn2–Mn2 pairs at 2.92 Å, all at 3.01 Å, half of the Mn1–Mn2 pairs at 4.81 Å and none of the Mn2–Mn2 pairs at 5.35 Å", "energy_meV_per_magnetic_atom": -11.2}, {"order": "spins opposed in all of the Mn2–Mn2 pairs at 2.92 Å, none at 3.01 Å, none of the Mn1–Mn2 pairs at 4.81 Å and half of the Mn2–Mn2 pairs at 5.35 Å", "energy_meV_per_magnetic_atom": -11.1}, {"order": "parallel spins", "energy_meV_per_magnetic_atom": 0}]}, "ground_state": {"method": "r²SCAN+U", "program": "dft", "energy_above_hull_meV_per_atom": 110}, "notes_on_the_results": {"notes": ["By their coarse meshes of k-points, the list's energies can be several meV off.", "The magnetic order is undecided, since most of the net moment is that of Mn spins, alone or in chains or layers, on which the other spins' couplings largely cancel, and no order was obtained that differs only in that these alternate. The values are for the one that ends lowest. Spins are opposed in all of the Mn2–Mn2 pairs at 2.91 Å and in all at 3.01 Å.", "This is the lowest state found from 13 collinear starts. The list's distances and energies, per Mn, are from rougher runs with fewer k-points, on the structure relaxed from parallel spins. With the two compared states relaxed and with the full k-points, this state lies 14.1 meV per Mn below parallel spins. The list leaves out further states, from −7.9 up.", "The electrons with a U may settle in several states, and this is the lowest that a search found in this cell."]}}